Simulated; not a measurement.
{"formula": "Fe3AuN", "space_group": "Pm-3m", "property": "magnetic ground state among collinear orders", "method": {"name": "r²SCAN", "program": "dft", "known_error": "On metals of V to Ni other than oxides and halides in our tests, it told rightly whether a magnet has a net moment or is an antiferromagnet in 82 of 96, made strong magnets' net moments 14% too large on average, and gave moments to 13 of 22 that have no magnetic order. Its competing phases and elements may have used one too. Put on one zero, their energies agreed within 0.13 meV per atom in nine of ten, but about one magnetic run in fifty ended in another state."}, "notes": ["The moments are spins alone, and a site's is that within a sphere whose radius is about 0.4 of its atom's shortest bond.", "The values with spin–orbit coupling rest on a further run, with no atom moved and the spins started along c. All the others leave it out.", "Moments that are too large can reverse the polarisation's sign, as they do in iron.", "In our tests r²SCAN made most magnetic metals' net moments too large, a few by over half. A weak moment can be several times too large, and even a large one may not be real."], "caution": "Some of these results are doubtful; see the notes after them.", "structure": {"cell": {"a": 3.881}, "sites": [["Fe", "3c", 0, 0.5, 0.5], ["Au", "1a", 0, 0, 0], ["N", "1b", 0.5, 0.5, 0.5]], "relaxed_in": "r²SCAN", "starting_structure": "a calculated one, made by putting other elements into a structure from the Materials Project or the Crystallography Open Database and relaxing it with the learned potential PET-OMat"}, "values": {"magnetic_order": "ferromagnetic", "kind_of_order_is_decided_in_this_method": true, "net_moment_μB_per_formula_unit": 8.14, "magnetisation_T": 1.62, "site_moments_μB": {"Fe": 2.58, "Au": 0.08, "N": 0.03}, "spin_polarisation_at_fermi_level_percent": -71, "with_spin_orbit": {"sizes_of_spin_moments_μB": {"Fe": 2.58}, "net_spin_moment_μB_per_formula_unit": 8.17}, "without_it_on_the_same_k_points": {"sizes_of_spin_moments_μB": {"Fe": 2.59}, "net_spin_moment_μB_per_formula_unit": 8.18}, "list_of_orders": [{"order": "parallel spins", "energy_meV_per_magnetic_atom": 0}, {"order": "spins opposed in half of the Fe–Fe pairs at 2.74 Å and all of the bridged Fe–Fe pairs at 3.88 Å", "energy_meV_per_magnetic_atom": 40}, {"order": "spins opposed in 1/4 of the Fe–Fe pairs at 2.74 Å and half of the bridged Fe–Fe pairs at 3.88 Å", "energy_meV_per_magnetic_atom": 87}]}, "ground_state": {"method": "r²SCAN", "program": "dft", "energy_above_hull_meV_per_atom": 0}, "notes_on_the_results": {"notes": ["By their coarse meshes of k-points, the list's energies can be several meV off.", "The polarisation is averaged over about 0.1 eV, and is negative since it favours the minority spin.", "The pairs that N bridges at over 140° are Fe–N–Fe at 3.88 Å (180°).", "This is the lowest state found from seven collinear starts. The list's distances and energies, per Fe, are from rougher runs with fewer k-points, on the structure relaxed from parallel spins. With the two compared states relaxed and with the full k-points, the best other state lies 13.7 meV per Fe higher. The list leaves out further states, from +110 up.", "The best other state, which lay at +40 meV per Fe in the rougher runs, has relaxed into a structure that differs from the ground state's by a strain of up to 4.2%. A start with parallel spins that is relaxed from there reaches no clearly lower form."]}}